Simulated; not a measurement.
{"material": "amorphous Al₅₆Nb₄₄ oxide", "nominal_atomic_percent": {"Al": 19.05, "Nb": 14.97, "O": 65.99}, "how_its_cells_were_made": "The learned potential PET-MAD-S 1.6 cooled 6 melts of about 100 atoms (starting temperature 3100 to 4000 K) at 67 to 87 K/ps, with its pressure corrected to DFT's, to 45% of their starting temperature, and then to 300 K in a few ps. VASP, in r²SCAN+rVV10 without spin, then relaxed each glass's atoms and volume at 0 K. Springs kept the hot anions from pairing. So fast a quench leaves more disorder than a real glass has, and the composition may really crystallise or unmix.", "cell": "Number 2 of 6. One cell's values scatter about the glass's.", "atoms_in_the_cell": {"Al": 19, "Nb": 15, "O": 66}, "structure": {"method": "A learned potential's quench, last relaxed in r²SCAN+rVV10 by our DFT code.", "cubic_cell_side_angstrom": 10.771, "positions_angstrom": {"Al": [[0.05, 3.75, 6.34], [10.39, 1.64, 4.5], [8.84, 4.52, 4.02], [7.08, 9.5, 0.19], [6.25, 1.78, 10.72], [3.11, 10.46, 8.57], [6.83, 1.19, 4.88], [3.97, 7.47, 7.58], [3.14, 5.0, 6.59], [7.86, 8.3, 8.54], [0.55, 10.47, 6.38], [5.76, 10.13, 6.97], [1.75, 9.33, 0.39], [9.94, 10.32, 9.25], [2.1, 2.0, 6.94], [5.93, 6.94, 2.25], [4.31, 10.69, 1.33], [8.34, 0.4, 6.99], [1.57, 1.61, 10.08]], "Nb": [[1.07, 9.18, 3.65], [8.29, 0.94, 1.95], [4.55, 9.19, 4.43], [5.95, 3.41, 2.98], [9.37, 2.63, 9.35], [0.54, 6.37, 2.3], [6.67, 5.54, 6.57], [8.06, 5.64, 0.42], [5.13, 2.31, 7.46], [3.52, 5.66, 3.12], [2.24, 2.76, 2.12], [0.47, 7.05, 7.07], [4.64, 7.87, 10.51], [10.56, 7.28, 10.06], [4.66, 4.51, 9.74]], "O": [[7.82, 3.81, 2.75], [9.95, 10.5, 7.5], [7.71, 5.42, 5.04], [2.15, 7.2, 3.2], [3.79, 2.05, 6.27], [3.41, 4.12, 0.07], [8.27, 1.55, 8.4], [10.17, 5.37, 3.28], [9.79, 1.4, 2.81], [6.83, 1.22, 3.08], [10.52, 7.97, 3.12], [2.42, 2.07, 8.66], [5.89, 10.41, 5.15], [10.13, 5.99, 0.73], [5.98, 2.78, 4.75], [0.22, 10.6, 4.58], [6.36, 5.24, 10.51], [4.85, 6.1, 6.57], [7.63, 6.43, 2.02], [6.09, 8.33, 1.13], [4.71, 10.17, 2.92], [3.87, 3.64, 2.9], [1.28, 2.26, 3.55], [8.01, 1.68, 0.2], [4.71, 8.74, 6.54], [10.57, 5.63, 6.21], [3.56, 9.17, 0.69], [8.38, 9.69, 9.71], [5.46, 2.62, 9.42], [8.58, 0.94, 5.31], [3.46, 8.69, 8.89], [7.39, 6.79, 7.66], [10.59, 1.15, 9.78], [6.18, 8.52, 9.51], [8.23, 9.94, 1.54], [0.49, 1.71, 6.17], [5.75, 2.81, 1.22], [8.47, 7.12, 10.08], [10.16, 3.54, 8.0], [5.8, 0.12, 0.32], [4.39, 6.58, 1.18], [8.8, 4.04, 10.45], [7.42, 9.62, 7.31], [3.25, 5.28, 4.83], [4.34, 6.43, 9.16], [2.44, 6.65, 7.04], [3.32, 1.33, 1.52], [1.25, 7.56, 0.64], [9.82, 7.88, 8.2], [2.08, 10.76, 7.17], [9.79, 3.35, 4.94], [6.55, 3.86, 7.34], [4.96, 7.52, 3.66], [5.55, 5.32, 3.04], [2.28, 10.76, 10.14], [2.73, 9.4, 4.64], [6.54, 1.21, 6.74], [1.9, 4.92, 2.21], [1.37, 9.94, 2.03], [4.73, 0.32, 8.12], [1.81, 3.82, 6.56], [4.05, 4.1, 7.92], [0.81, 6.29, 8.96], [0.6, 8.59, 6.03], [0.27, 9.22, 10.05], [1.12, 2.69, 0.6]]}}, "density": {"method": "The volume that VASP's r²SCAN+rVV10 gave after the learned potential's quench.", "known_error": "It was 4% from the measured density (root mean square) in 45 oxide glasses and dense films.", "g_per_cm3": 3.94}, "thermal_conductivity": {"method": "Calculated by the harmonic theory of Allen and Feldman, in r²SCAN+rVV10 without spin, by our plane-wave PAW DFT code. That relaxed the cell's atoms again at its volume, to 0.003 eV/Å, and found its force constants by perturbation theory, at 500 eV and Γ. They were interpolated to 4×4×4 wavevectors, with the long-ranged forces of the Born charges. A mode's diffusivity sums its couplings to the others by the heat flux, and we gave that sum's delta function a Gaussian's standard deviation of 1.3 meV, which is four spacings of the lower half of the modes. The modes have Bose–Einstein statistics, and the structure is frozen at every temperature. Anharmonicity, the long free paths of sound waves, any electrons' heat and a film's interfaces are left out.", "known_error": "It usually reads low, and it failed its check on films. For about 55 bulk oxide glasses at room temperature, it gave a median 0.8 of the measured value, and 0.65 to 1.1 for eight in ten. About a quarter of those were measured as diffusivities, which we multiplied by our own heat capacities. For 19 oxide and nitride films the median was 0.8 too, but that range was 0.5 to 1.6, and it predicted the changes between one laboratory's films no better than assuming none. In–Zn and In–Ga–Zn oxides read 0.45 to 0.75, and no oxide of Hf or Zr could be checked. Other temperatures are nearly unchecked, and the cold values can be much lower still, as Si₃N₄'s was at 100 K.", "at_300_k_w_per_m_k": 0.988, "along_x_y_and_z_at_300_k_w_per_m_k": [0.952, 1.07, 0.942], "by_temperature_w_per_m_k": {"100 K": 0.452, "150 K": 0.656, "200 K": 0.803, "250 K": 0.91, "300 K": 0.988, "400 K": 1.09, "500 K": 1.15, "600 K": 1.19}}, "dielectric_response": {"method": "Perturbation theory in r²SCAN+rVV10 by our DFT code, on a shifted 2×2×2 mesh, with the ions' part from the harmonic modes at Γ. One soft mode can dominate that part in a cell.", "known_error": "These weren't themselves checked against measurements. In 356 oxide cells both constants were a median 2% above those of a method in VASP, whose static constant erred by about 25% against measured oxides. That one was 1.6 to 1.8 times too high for five of nine films with much La or Zr, and only 0.4 to 0.6 of the four highest measured constants, those of Nb₂O₅, SrTa₂O₆, LaLuO₃ and a bismuth borate.", "electronic_dielectric_constant": 3.6, "static_dielectric_constant": 12.1, "mean_born_charges_e": {"Al": 3.19, "Nb": 5.08, "O": -2.08}}, "run_times": ["r²SCAN+rVV10 relaxation, perturbation theory with a field and Allen–Feldman sums in our DFT code (100 atoms): 513 s on 16 vCPUs (AMD EPYC)."]}